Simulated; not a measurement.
{"formula": "Mg2ZrTiN4", "space_group": "P2/m", "property": "band gap", "method": {"name": "HSE06, without phonons or spin–orbit coupling, but for the values that name the coupling", "program": "dft", "known_error": "In our tests on 150 semiconductors to which it gave 1 to 4 eV, HSE06 missed the measured gap by 0.3 eV on average, and was up to about 1 eV too narrow in ionic ones."}, "values": {"band_gap_eV": 1.56, "gap_type": "direct", "valence_top_at": "Γ", "conduction_bottom_at": "Γ", "least_direct_gap_eV": 1.56, "band_gap_with_spin_orbit_eV": 1.56}, "structure": {"cell": {"a": 5.369, "b": 3.12, "c": 5.392, "beta": 109.52}, "sites": [["Mg", "1a", 0, 0, 0], ["Mg", "1f", 0, 0.5, 0.5], ["Zr", "1e", 0.5, 0.5, 0], ["Ti", "1g", 0.5, 0, 0.5], ["N", "2m", 0.2637, 0, 0.7444], ["N", "2n", 0.2678, 0.5, 0.2653]], "relaxed_in": "r²SCAN", "starting_structure": "a calculated one from the Alexandria database"}, "ground_state": {"method": "r²SCAN", "program": "dft", "energy_above_hull_meV_per_atom": 39, "band_gap_eV": 0.91, "magnetic_order": "none"}, "notes_on_the_results": {"notes": ["Spin–orbit coupling doesn't change the gap in r²SCAN on this structure, and so is taken not to change HSE06's."]}, "run_times": {"this_property": ["HSE06 single point with band energies (8 atoms, 180 k-points, bands at 4 k-points): 16 s on 16 vCPUs (AMD EPYC).", "r²SCAN+SOC single point with band energies (8 atoms, 168 k-points, with a search for the band edges over many further k-points): 7 s on 16 vCPUs (AMD EPYC).", "Together these used 6.1 vCPU-minutes.", "Of these, the runs added for a study of the band edges with spin–orbit coupling (methods run: r²SCAN+SOC) used 1.9 vCPU-minutes.", "A calculation may also rest on runs that weren't added for it."]}}